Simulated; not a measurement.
{"material": "amorphous Ba₂Ta₂O₇ on GaN", "family": "amorphous insulators on GaN and silicon carbide", "design": {"channel": "GaN", "host": "Ba", "guest": "Ta", "share": 0.5, "nitrogen": 0}, "what": "one periodic stack of amorphous Ba₂Ta₂O₇ and GaN(0001), with two interfaces", "formula": "Ba18Ga120Ta18H18N120O72", "method": "Quenched from the melt with the learned potential PET-MAD, and partly relaxed in r²SCAN with the channel's inner planes held. The barriers use this stack's line-up, HSE06 edges for the channel, and dielectric-dependent PBE0 edges for the vibrating glass. The channel is two mirrored halves, whose backs are capped with hydrogen and face each other across a gap.", "check_against_measurements": {"summary": "Barriers for holes were compared with 18 photoemission values from three groups, mostly of simple oxides on GaN. A change of insulator within one group's values was 0.63 eV off, against 1.03 eV for predicting no change, but among the metal oxides alone it was hardly better than predicting no change. Barriers for electrons failed the same check (1.6 eV off, no better than no change), and oxynitrides, the interface's own dipole and the other properties are unchecked.", "properties": {"barrier for holes": {"bar": "missed, with an error in a change of 0.63 eV, where 0.5 was allowed and predicting no change gives 1.03", "least_change_taken_as_resolved": "0.65 eV"}}, "failed": {"barrier for electrons": "an error in a change of 1.63 eV, against a bar of 0.50 and 1.60 for predicting no change"}}, "known_limit": "Against 12 measured cases on GaN and SiC, ten of this method's conduction edges were within about 0.8 eV, as often high as low. MgO's was about 3 eV too low, and that of an oxide of Al and Ti 1.5 eV too high. So a change in the barrier for electrons between insulators was no better than predicting none.", "caveats": ["By our own rule, a cell is partly crystallised if its cations' strongest Bragg peak is over half a perfect crystal's. Glassy ones have 0.15 to 0.4 of it, and some lie between.", "The hybrid's gaps of these glasses can miss those of real films by about 2 eV either way. Silica's is 9.9 eV against a measured 8.9 (Afanas'ev and Stesmans, 2000), and MgO's barriers on GaN are 2.3 eV for holes and 0.1 for electrons, against a measured 1.2 and 2.8 (Supardan and colleagues, 2019)."], "against_photoemission": "This very pair wasn't compared. In the check's Ta₂O₅ on GaN, the insulator's conduction edge over the channel's valence edge is 0.78 eV above one group's measured value, and the barrier for holes is 0.44 eV above one group's measured value. This design may miss by another amount.", "quench_ps": 13.8, "partly_crystallised": false, "strongest_bragg_peak_of_the_cations": 0.225, "barriers_ev": {"electrons": 2.197, "holes": 0.866}, "r2scan_gap_at_one_k_point_ev": 1.842, "largest_force_left_ev_angstrom": 0.347, "structure_from_learned_potential": {"lattice_angstrom": [[9.567, 5.524, 0.0], [-9.567, 5.524, 0.0], [0.0, 0.0, 49.587]], "sites_fractional": [["Ga", 0.9989, 0.5021, 0.5642], ["Ga", 0.1685, 0.8343, 0.5569], ["Ga", 0.0011, 0.0007, 0.5703], ["Ga", 0.1692, 0.3321, 0.564], ["Ga", 0.338, 0.6653, 0.5677], ["Ga", 0.3371, 0.168, 0.5663], ["Ga", 0.5025, 0.4989, 0.5664], ["Ga", 0.6628, 0.826, 0.5682], ["Ga", 0.5016, 0.9982, 0.5649], ["Ga", 0.6668, 0.3306, 0.5656], ["Ga", 0.8274, 0.6609, 0.5642], ["Ga", 0.8311, 0.1629, 0.5638], ["N", 0.1706, 0.6664, 0.5531], ["N", 0.3352, 0.001, 0.5517], ["N", 0.1665, 0.163, 0.5536], ["N", 0.3355, 0.499, 0.5531], ["N", 0.4996, 0.8309, 0.5531], ["N", 0.5017, 0.3336, 0.5524], ["N", 0.6647, 0.6651, 0.5521], ["N", 0.8327, 0.9947, 0.5544], ["N", 0.667, 0.1656, 0.552], ["N", 0.8329, 0.4969, 0.5518], ["N", 0.9985, 0.8319, 0.5536], ["N", 0.0008, 0.3339, 0.5525], ["Ga", 0.1679, 0.6644, 0.5126], ["Ga", 0.3362, 0.003, 0.5122], ["Ga", 0.1663, 0.1652, 0.5141], ["Ga", 0.3344, 0.5001, 0.5137], ["Ga", 0.5005, 0.8327, 0.514], ["Ga", 0.5005, 0.3341, 0.5135], ["Ga", 0.6654, 0.6666, 0.5134], ["Ga", 0.8329, 0.998, 0.5145], ["Ga", 0.6669, 0.1672, 0.513], ["Ga", 0.8326, 0.499, 0.5129], ["Ga", 0.9971, 0.8338, 0.513], ["Ga", 0.0, 0.333, 0.5131], ["N", 0.0, 0.5, 0.5005], ["N", 0.1667, 0.8333, 0.5005], ["N", 0.0, 0.0, 0.5005], ["N", 0.1667, 0.3333, 0.5005], ["N", 0.3333, 0.6667, 0.5005], ["N", 0.3333, 0.1667, 0.5005], ["N", 0.5, 0.5, 0.5005], ["N", 0.6667, 0.8333, 0.5005], ["N", 0.5, 0.0, 0.5005], ["N", 0.6667, 0.3333, 0.5005], ["N", 0.8333, 0.6667, 0.5005], ["N", 0.8333, 0.1667, 0.5005], ["Ga", 0.0, 0.5, 0.4611], ["Ga", 0.1667, 0.8333, 0.4611], ["Ga", 0.0, 0.0, 0.4611], ["Ga", 0.1667, 0.3333, 0.4611], ["Ga", 0.3333, 0.6667, 0.4611], ["Ga", 0.3333, 0.1667, 0.4611], ["Ga", 0.5, 0.5, 0.4611], ["Ga", 0.6667, 0.8333, 0.4611], ["Ga", 0.5, 0.0, 0.4611], ["Ga", 0.6667, 0.3333, 0.4611], ["Ga", 0.8333, 0.6667, 0.4611], ["Ga", 0.8333, 0.1667, 0.4611], ["N", 0.1667, 0.6667, 0.4482], ["N", 0.3333, 1.0, 0.4482], ["N", 0.1667, 0.1667, 0.4482], ["N", 0.3333, 0.5, 0.4482], ["N", 0.5, 0.8333, 0.4482], ["N", 0.5, 0.3333, 0.4482], ["N", 0.6667, 0.6667, 0.4482], ["N", 0.8333, 1.0, 0.4482], ["N", 0.6667, 0.1667, 0.4482], ["N", 0.8333, 0.5, 0.4482], ["N", 0.0, 0.8333, 0.4482], ["N", 1.0, 0.3333, 0.4482], ["Ga", 0.1667, 0.6667, 0.4087], ["Ga", 0.3333, 1.0, 0.4087], ["Ga", 0.1667, 0.1667, 0.4087], ["Ga", 0.3333, 0.5, 0.4087], ["Ga", 0.5, 0.8333, 0.4087], ["Ga", 0.5, 0.3333, 0.4087], ["Ga", 0.6667, 0.6667, 0.4087], ["Ga", 0.8333, 1.0, 0.4087], ["Ga", 0.6667, 0.1667, 0.4087], ["Ga", 0.8333, 0.5, 0.4087], ["Ga", 0.0, 0.8333, 0.4087], ["Ga", 1.0, 0.3333, 0.4087], ["N", 0.0, 0.5, 0.3958], ["N", 0.1667, 0.8333, 0.3958], ["N", 0.0, 0.0, 0.3958], ["N", 0.1667, 0.3333, 0.3958], ["N", 0.3333, 0.6667, 0.3958], ["N", 0.3333, 0.1667, 0.3958], ["N", 0.5, 0.5, 0.3958], ["N", 0.6667, 0.8333, 0.3958], ["N", 0.5, 0.0, 0.3958], ["N", 0.6667, 0.3333, 0.3958], ["N", 0.8333, 0.6667, 0.3958], ["N", 0.8333, 0.1667, 0.3958], ["Ga", 0.0, 0.5, 0.3563], ["Ga", 0.1667, 0.8333, 0.3563], ["Ga", 0.0, 0.0, 0.3563], ["Ga", 0.1667, 0.3333, 0.3563], ["Ga", 0.3333, 0.6667, 0.3563], ["Ga", 0.3333, 0.1667, 0.3563], ["Ga", 0.5, 0.5, 0.3563], ["Ga", 0.6667, 0.8333, 0.3563], ["Ga", 0.5, 0.0, 0.3563], ["Ga", 0.6667, 0.3333, 0.3563], ["Ga", 0.8333, 0.6667, 0.3563], ["Ga", 0.8333, 0.1667, 0.3563], ["N", 0.1667, 0.6667, 0.3434], ["N", 0.3333, 1.0, 0.3434], ["N", 0.1667, 0.1667, 0.3434], ["N", 0.3333, 0.5, 0.3434], ["N", 0.5, 0.8333, 0.3434], ["N", 0.5, 0.3333, 0.3434], ["N", 0.6667, 0.6667, 0.3434], ["N", 0.8333, 1.0, 0.3434], ["N", 0.6667, 0.1667, 0.3434], ["N", 0.8333, 0.5, 0.3434], ["N", 0.0, 0.8333, 0.3434], ["N", 1.0, 0.3333, 0.3434], ["H", 0.3333, 1.0, 0.3228], ["H", 0.1667, 0.1667, 0.3228], ["H", 0.3333, 0.5, 0.3228], ["H", 0.5, 0.8333, 0.3228], ["H", 0.6667, 0.6667, 0.3228], ["H", 0.6667, 0.1667, 0.3228], ["H", 0.8333, 0.5, 0.3228], ["H", 0.0, 0.8333, 0.3228], ["H", 1.0, 0.3333, 0.3228], ["Ga", 0.0023, 0.5093, 0.9985], ["Ga", 0.1725, 0.8372, 0.9989], ["Ga", 0.993, 0.0026, 0.9981], ["Ga", 0.1704, 0.334, 0.0114], ["Ga", 0.3241, 0.659, 0.9983], ["Ga", 0.3303, 0.1672, 0.0008], ["Ga", 0.4996, 0.4983, 0.9979], ["Ga", 0.6594, 0.8247, 0.0013], ["Ga", 0.5137, 0.0001, 0.9967], ["Ga", 0.6591, 0.3341, 0.9989], ["Ga", 0.8364, 0.6723, 0.9983], ["Ga", 0.835, 0.1784, 0.0019], ["N", 0.1655, 0.6688, 0.0134], ["N", 0.3429, 0.0039, 0.0107], ["N", 0.1603, 0.1608, 0.0144], ["N", 0.3384, 0.501, 0.0142], ["N", 0.4924, 0.8259, 0.0125], ["N", 0.4959, 0.3338, 0.0135], ["N", 0.6665, 0.6616, 0.0126], ["N", 0.8263, 0.0021, 0.013], ["N", 0.6661, 0.1728, 0.013], ["N", 0.8305, 0.5004, 0.0114], ["N", 0.0032, 0.8408, 0.0118], ["N", 0.0049, 0.3428, 0.0134], ["Ga", 0.1667, 0.6669, 0.052], ["Ga", 0.3354, 0.9998, 0.0511], ["Ga", 0.1656, 0.1621, 0.0538], ["Ga", 0.3385, 0.5046, 0.0534], ["Ga", 0.4987, 0.8329, 0.0517], ["Ga", 0.5001, 0.3341, 0.0522], ["Ga", 0.6671, 0.6654, 0.052], ["Ga", 0.8326, 0.9999, 0.0521], ["Ga", 0.6649, 0.167, 0.0521], ["Ga", 0.8325, 0.5001, 0.0513], ["Ga", 0.0006, 0.8341, 0.0514], ["Ga", 0.9975, 0.335, 0.0535], ["N", 0.0, 0.5, 0.0653], ["N", 0.1667, 0.8333, 0.0653], ["N", 0.0, 0.0, 0.0653], ["N", 0.1667, 0.3333, 0.0653], ["N", 0.3333, 0.6667, 0.0653], ["N", 0.3333, 0.1667, 0.0653], ["N", 0.5, 0.5, 0.0653], ["N", 0.6667, 0.8333, 0.0653], ["N", 0.5, 0.0, 0.0653], ["N", 0.6667, 0.3333, 0.0653], ["N", 0.8333, 0.6667, 0.0653], ["N", 0.8333, 0.1667, 0.0653], ["Ga", 0.0, 0.5, 0.1048], ["Ga", 0.1667, 0.8333, 0.1048], ["Ga", 0.0, 0.0, 0.1048], ["Ga", 0.1667, 0.3333, 0.1048], ["Ga", 0.3333, 0.6667, 0.1048], ["Ga", 0.3333, 0.1667, 0.1048], ["Ga", 0.5, 0.5, 0.1048], ["Ga", 0.6667, 0.8333, 0.1048], ["Ga", 0.5, 0.0, 0.1048], ["Ga", 0.6667, 0.3333, 0.1048], ["Ga", 0.8333, 0.6667, 0.1048], ["Ga", 0.8333, 0.1667, 0.1048], ["N", 0.1667, 0.6667, 0.1177], ["N", 0.3333, 1.0, 0.1177], ["N", 0.1667, 0.1667, 0.1177], ["N", 0.3333, 0.5, 0.1177], ["N", 0.5, 0.8333, 0.1177], ["N", 0.5, 0.3333, 0.1177], ["N", 0.6667, 0.6667, 0.1177], ["N", 0.8333, 1.0, 0.1177], ["N", 0.6667, 0.1667, 0.1177], ["N", 0.8333, 0.5, 0.1177], ["N", 0.0, 0.8333, 0.1177], ["N", 1.0, 0.3333, 0.1177], ["Ga", 0.1667, 0.6667, 0.1571], ["Ga", 0.3333, 1.0, 0.1571], ["Ga", 0.1667, 0.1667, 0.1571], ["Ga", 0.3333, 0.5, 0.1571], ["Ga", 0.5, 0.8333, 0.1571], ["Ga", 0.5, 0.3333, 0.1571], ["Ga", 0.6667, 0.6667, 0.1571], ["Ga", 0.8333, 1.0, 0.1571], ["Ga", 0.6667, 0.1667, 0.1571], ["Ga", 0.8333, 0.5, 0.1571], ["Ga", 0.0, 0.8333, 0.1571], ["Ga", 1.0, 0.3333, 0.1571], ["N", 0.0, 0.5, 0.17], ["N", 0.1667, 0.8333, 0.17], ["N", 0.0, 0.0, 0.17], ["N", 0.1667, 0.3333, 0.17], ["N", 0.3333, 0.6667, 0.17], ["N", 0.3333, 0.1667, 0.17], ["N", 0.5, 0.5, 0.17], ["N", 0.6667, 0.8333, 0.17], ["N", 0.5, 0.0, 0.17], ["N", 0.6667, 0.3333, 0.17], ["N", 0.8333, 0.6667, 0.17], ["N", 0.8333, 0.1667, 0.17], ["Ga", 0.0, 0.5, 0.2095], ["Ga", 0.1667, 0.8333, 0.2095], ["Ga", 0.0, 0.0, 0.2095], ["Ga", 0.1667, 0.3333, 0.2095], ["Ga", 0.3333, 0.6667, 0.2095], ["Ga", 0.3333, 0.1667, 0.2095], ["Ga", 0.5, 0.5, 0.2095], ["Ga", 0.6667, 0.8333, 0.2095], ["Ga", 0.5, 0.0, 0.2095], ["Ga", 0.6667, 0.3333, 0.2095], ["Ga", 0.8333, 0.6667, 0.2095], ["Ga", 0.8333, 0.1667, 0.2095], ["N", 0.1667, 0.6667, 0.2224], ["N", 0.3333, 1.0, 0.2224], ["N", 0.1667, 0.1667, 0.2224], ["N", 0.3333, 0.5, 0.2224], ["N", 0.5, 0.8333, 0.2224], ["N", 0.5, 0.3333, 0.2224], ["N", 0.6667, 0.6667, 0.2224], ["N", 0.8333, 1.0, 0.2224], ["N", 0.6667, 0.1667, 0.2224], ["N", 0.8333, 0.5, 0.2224], ["N", 0.0, 0.8333, 0.2224], ["N", 1.0, 0.3333, 0.2224], ["H", 0.3333, 1.0, 0.243], ["H", 0.1667, 0.1667, 0.243], ["H", 0.3333, 0.5, 0.243], ["H", 0.5, 0.8333, 0.243], ["H", 0.6667, 0.6667, 0.243], ["H", 0.6667, 0.1667, 0.243], ["H", 0.8333, 0.5, 0.243], ["H", 0.0, 0.8333, 0.243], ["H", 1.0, 0.3333, 0.243], ["O", 0.3006, 0.2021, 0.9656], ["Ta", 0.9997, 0.3423, 0.6156], ["O", 0.292, 0.5995, 0.964], ["O", 0.6143, 0.7821, 0.826], ["O", 0.9388, 0.8487, 0.6662], ["O", 0.0851, 0.5188, 0.8503], ["O", 0.1804, 0.8198, 0.9626], ["Ta", 0.3203, 0.9805, 0.9025], ["Ba", 0.05, 0.7983, 0.6263], ["O", 0.6406, 0.6203, 0.6493], ["Ta", 0.7961, 0.8163, 0.8225], ["Ta", 0.496, 0.1368, 0.6271], ["Ba", 0.6846, 0.9823, 0.8678], ["O", 0.8568, 0.2054, 0.9647], ["O", 0.6632, 0.0268, 0.7122], ["O", 0.8548, 0.5828, 0.7001], ["O", 0.8239, 0.5152, 0.7712], ["O", 0.3342, 0.0216, 0.6471], ["O", 0.5849, 0.9714, 0.7643], ["O", 0.0071, 0.5049, 0.6022], ["O", 0.4133, 0.1177, 0.9286], ["Ba", 0.2445, 0.2245, 0.6388], ["O", 0.1331, 0.8404, 0.9109], ["Ta", 0.1955, 0.362, 0.76], ["O", 0.623, 0.165, 0.8827], ["O", 0.5516, 0.3713, 0.9016], ["O", 0.3496, 0.4862, 0.6507], ["Ta", 0.5599, 0.2513, 0.8596], ["Ba", 0.4314, 0.5171, 0.7044], ["O", 0.1474, 0.875, 0.8397], ["Ba", 0.4437, 0.9233, 0.6826], ["O", 0.7313, 0.3972, 0.85], ["O", 0.8185, 0.66, 0.8185], ["O", 0.5954, 0.9957, 0.9642], ["O", 0.0114, 0.3537, 0.9053], ["O", 0.2633, 0.0333, 0.7908], ["O", 0.4653, 0.1064, 0.7212], ["Ba", 0.767, 0.3095, 0.9244], ["Ta", 0.624, 0.128, 0.738], ["Ba", 0.2152, 0.0649, 0.7413], ["Ba", 0.1544, 0.1232, 0.8354], ["O", 0.3606, 0.1669, 0.6021], ["O", 0.8456, 0.1835, 0.6015], ["O", 0.9155, 0.9135, 0.7937], ["O", 0.8257, 0.5509, 0.6486], ["O", 0.0787, 0.7211, 0.7887], ["O", 0.9742, 0.8053, 0.7461], ["O", 0.7805, 0.2968, 0.7297], ["Ta", 0.6705, 0.4905, 0.6249], ["O", 0.9422, 0.2135, 0.8508], ["O", 0.5151, 0.1401, 0.8277], ["Ba", 0.7784, 0.3317, 0.6788], ["O", 0.4902, 0.4782, 0.9607], ["O", 0.5415, 0.3218, 0.6462], ["O", 0.0687, 0.1762, 0.7502], ["Ba", 0.9467, 0.6659, 0.867], ["O", 0.6075, 0.3173, 0.9624], ["Ba", 0.0157, 0.5396, 0.7381], ["Ta", 0.7793, 0.0084, 0.9533], ["O", 0.5121, 0.7803, 0.6537], ["O", 0.1504, 0.3291, 0.6018], ["O", 0.8758, 0.6942, 0.9615], ["O", 0.3586, 0.3416, 0.7437], ["Ta", 0.5625, 0.0427, 0.7989], ["O", 0.3896, 0.8604, 0.8089], ["O", 0.4849, 0.6012, 0.8839], ["Ta", 0.4701, 0.6387, 0.6292], ["O", 0.6941, 0.7252, 0.7025], ["O", 0.2326, 0.3621, 0.8657], ["O", 0.3174, 0.3377, 0.9175], ["O", 0.6198, 0.1135, 0.6504], ["O", 0.0085, 0.9887, 0.6065], ["Ta", 0.0158, 0.6866, 0.9426], ["O", 0.659, 0.3299, 0.6028], ["O", 0.9836, 0.3112, 0.6514], ["O", 0.3396, 0.1012, 0.8737], ["Ba", 0.8805, 0.3704, 0.8092], ["O", 0.5022, 0.0157, 0.6009], ["Ta", 0.8762, 0.7009, 0.7761], ["O", 0.8888, 0.9057, 0.8532], ["Ba", 0.7963, 0.9228, 0.7437], ["O", 0.4585, 0.3612, 0.85], ["O", 0.6339, 0.7923, 0.6041], ["Ba", 0.7724, 0.9689, 0.6394], ["O", 0.2958, 0.3951, 0.7941], ["Ba", 0.5366, 0.404, 0.7836], ["Ta", 0.2193, 0.8683, 0.8075], ["O", 0.9203, 0.5748, 0.9129], ["O", 0.9643, 0.037, 0.9628], ["Ba", 0.1298, 0.3428, 0.9482], ["O", 0.233, 0.4965, 0.7317], ["O", 0.6846, 0.8162, 0.9646], ["O", 0.7, 0.6798, 0.7703], ["O", 0.4099, 0.8824, 0.8956], ["Ba", 0.469, 0.7331, 0.9306], ["Ta", 0.7956, 0.6802, 0.6791], ["Ta", 0.4508, 0.3071, 0.9423], ["O", 0.7238, 0.0798, 0.8138], ["Ba", 0.3568, 0.5976, 0.8267], ["O", 0.8088, 0.6285, 0.6002], ["Ta", 0.0639, 0.3659, 0.8699], ["Ta", 0.4193, 0.4153, 0.8843], ["O", 0.3404, 0.6447, 0.6042], ["O", 0.514, 0.5014, 0.6041], ["O", 0.6039, 0.2005, 0.7764], ["O", 0.7607, 0.0046, 0.9172], ["O", 0.0664, 0.4115, 0.7757], ["O", 0.9984, 0.5243, 0.9611]]}, "structure_after_r2scan": {"lattice_angstrom": [[9.567, 5.524, 0.0], [-9.567, 5.524, 0.0], [0.0, 0.0, 49.587]], "sites_fractional": [["Ga", 0.9977, 0.5007, 0.5649], ["Ga", 0.1682, 0.834, 0.5572], ["Ga", 0.0002, 0.9998, 0.5706], ["Ga", 0.1678, 0.3309, 0.5645], ["Ga", 0.3366, 0.6647, 0.5672], ["Ga", 0.3358, 0.1671, 0.5664], ["Ga", 0.5012, 0.4976, 0.5662], ["Ga", 0.6615, 0.8251, 0.5682], ["Ga", 0.5007, 0.9975, 0.5654], ["Ga", 0.6653, 0.3292, 0.5656], ["Ga", 0.8257, 0.659, 0.5647], ["Ga", 0.8298, 0.162, 0.5642], ["N", 0.1687, 0.6651, 0.5531], ["N", 0.3349, 0.0005, 0.5518], ["N", 0.1656, 0.1624, 0.5536], ["N", 0.3341, 0.4978, 0.553], ["N", 0.4989, 0.8307, 0.5531], ["N", 0.5008, 0.3325, 0.5524], ["N", 0.6641, 0.6644, 0.5522], ["N", 0.8317, 0.9941, 0.5545], ["N", 0.6659, 0.1646, 0.5521], ["N", 0.8319, 0.4957, 0.552], ["N", 0.9972, 0.8304, 0.5538], ["N", 0.9997, 0.333, 0.5527], ["Ga", 0.1675, 0.6642, 0.5128], ["Ga", 0.3363, 0.003, 0.5125], ["Ga", 0.1662, 0.1654, 0.5142], ["Ga", 0.3341, 0.4997, 0.5138], ["Ga", 0.5006, 0.833, 0.514], ["Ga", 0.5004, 0.334, 0.5136], ["Ga", 0.6654, 0.6666, 0.5135], ["Ga", 0.8328, 0.998, 0.5146], ["Ga", 0.6668, 0.167, 0.5132], ["Ga", 0.8325, 0.4989, 0.5132], ["Ga", 0.9969, 0.8336, 0.5133], ["Ga", 0.9999, 0.3329, 0.5133], ["N", 0.0, 0.5, 0.5005], ["N", 0.1667, 0.8333, 0.5005], ["N", 0.0, 0.0, 0.5005], ["N", 0.1667, 0.3333, 0.5005], ["N", 0.3333, 0.6667, 0.5005], ["N", 0.3333, 0.1667, 0.5005], ["N", 0.5, 0.5, 0.5005], ["N", 0.6667, 0.8333, 0.5005], ["N", 0.5, 0.0, 0.5005], ["N", 0.6667, 0.3333, 0.5005], ["N", 0.8333, 0.6667, 0.5005], ["N", 0.8333, 0.1667, 0.5005], ["Ga", 0.0, 0.5, 0.4611], ["Ga", 0.1667, 0.8333, 0.4611], ["Ga", 0.0, 0.0, 0.4611], ["Ga", 0.1667, 0.3333, 0.4611], ["Ga", 0.3333, 0.6667, 0.4611], ["Ga", 0.3333, 0.1667, 0.4611], ["Ga", 0.5, 0.5, 0.4611], ["Ga", 0.6667, 0.8333, 0.4611], ["Ga", 0.5, 0.0, 0.4611], ["Ga", 0.6667, 0.3333, 0.4611], ["Ga", 0.8333, 0.6667, 0.4611], ["Ga", 0.8333, 0.1667, 0.4611], ["N", 0.1667, 0.6667, 0.4482], ["N", 0.3333, 1.0, 0.4482], ["N", 0.1667, 0.1667, 0.4482], ["N", 0.3333, 0.5, 0.4482], ["N", 0.5, 0.8333, 0.4482], ["N", 0.5, 0.3333, 0.4482], ["N", 0.6667, 0.6667, 0.4482], ["N", 0.8333, 1.0, 0.4482], ["N", 0.6667, 0.1667, 0.4482], ["N", 0.8333, 0.5, 0.4482], ["N", 0.0, 0.8333, 0.4482], ["N", 1.0, 0.3333, 0.4482], ["Ga", 0.1667, 0.6667, 0.4087], ["Ga", 0.3333, 1.0, 0.4087], ["Ga", 0.1667, 0.1667, 0.4087], ["Ga", 0.3333, 0.5, 0.4087], ["Ga", 0.5, 0.8333, 0.4087], ["Ga", 0.5, 0.3333, 0.4087], ["Ga", 0.6667, 0.6667, 0.4087], ["Ga", 0.8333, 1.0, 0.4087], ["Ga", 0.6667, 0.1667, 0.4087], ["Ga", 0.8333, 0.5, 0.4087], ["Ga", 0.0, 0.8333, 0.4087], ["Ga", 1.0, 0.3333, 0.4087], ["N", 0.0, 0.5, 0.3958], ["N", 0.1667, 0.8333, 0.3958], ["N", 0.0, 0.0, 0.3958], ["N", 0.1667, 0.3333, 0.3958], ["N", 0.3333, 0.6667, 0.3958], ["N", 0.3333, 0.1667, 0.3958], ["N", 0.5, 0.5, 0.3958], ["N", 0.6667, 0.8333, 0.3958], ["N", 0.5, 0.0, 0.3958], ["N", 0.6667, 0.3333, 0.3958], ["N", 0.8333, 0.6667, 0.3958], ["N", 0.8333, 0.1667, 0.3958], ["Ga", 0.0, 0.5, 0.3563], ["Ga", 0.1667, 0.8333, 0.3563], ["Ga", 0.0, 0.0, 0.3563], ["Ga", 0.1667, 0.3333, 0.3563], ["Ga", 0.3333, 0.6667, 0.3563], ["Ga", 0.3333, 0.1667, 0.3563], ["Ga", 0.5, 0.5, 0.3563], ["Ga", 0.6667, 0.8333, 0.3563], ["Ga", 0.5, 0.0, 0.3563], ["Ga", 0.6667, 0.3333, 0.3563], ["Ga", 0.8333, 0.6667, 0.3563], ["Ga", 0.8333, 0.1667, 0.3563], ["N", 0.1667, 0.6667, 0.3434], ["N", 0.3333, 1.0, 0.3434], ["N", 0.1667, 0.1667, 0.3434], ["N", 0.3333, 0.5, 0.3434], ["N", 0.5, 0.8333, 0.3434], ["N", 0.5, 0.3333, 0.3434], ["N", 0.6667, 0.6667, 0.3434], ["N", 0.8333, 1.0, 0.3434], ["N", 0.6667, 0.1667, 0.3434], ["N", 0.8333, 0.5, 0.3434], ["N", 0.0, 0.8333, 0.3434], ["N", 1.0, 0.3333, 0.3434], ["H", 0.3333, 1.0, 0.3228], ["H", 0.1667, 0.1667, 0.3228], ["H", 0.3333, 0.5, 0.3228], ["H", 0.5, 0.8333, 0.3228], ["H", 0.6667, 0.6667, 0.3228], ["H", 0.6667, 0.1667, 0.3228], ["H", 0.8333, 0.5, 0.3228], ["H", 0.0, 0.8333, 0.3228], ["H", 1.0, 0.3333, 0.3228], ["Ga", 0.0039, 0.5118, 0.9978], ["Ga", 0.1735, 0.8389, 0.999], ["Ga", 0.9934, 0.0043, 0.9985], ["Ga", 0.1733, 0.3374, 0.0099], ["Ga", 0.3235, 0.6577, 0.9988], ["Ga", 0.3311, 0.1723, 0.9998], ["Ga", 0.5033, 0.5015, 0.9993], ["Ga", 0.6614, 0.8273, 0.0018], ["Ga", 0.514, 0.0018, 0.997], ["Ga", 0.6614, 0.3359, 0.9996], ["Ga", 0.8383, 0.6746, 0.9982], ["Ga", 0.8364, 0.1807, 0.0021], ["N", 0.1661, 0.6702, 0.0135], ["N", 0.3435, 0.0078, 0.0103], ["N", 0.161, 0.1632, 0.0143], ["N", 0.3413, 0.5025, 0.0149], ["N", 0.4927, 0.8267, 0.0124], ["N", 0.4978, 0.3353, 0.0138], ["N", 0.6704, 0.6655, 0.0131], ["N", 0.8274, 0.0045, 0.0133], ["N", 0.6674, 0.1738, 0.0133], ["N", 0.8328, 0.503, 0.0114], ["N", 0.0046, 0.8428, 0.0119], ["N", 0.0072, 0.3457, 0.0132], ["Ga", 0.1665, 0.667, 0.052], ["Ga", 0.3356, 0.0008, 0.0508], ["Ga", 0.1658, 0.1629, 0.0534], ["Ga", 0.3379, 0.5038, 0.0536], ["Ga", 0.4984, 0.8327, 0.0516], ["Ga", 0.5, 0.3339, 0.0523], ["Ga", 0.6677, 0.666, 0.0522], ["Ga", 0.8327, 0.0002, 0.0523], ["Ga", 0.6651, 0.1672, 0.0522], ["Ga", 0.833, 0.5007, 0.0512], ["Ga", 0.0007, 0.8344, 0.0513], ["Ga", 0.9985, 0.3356, 0.0532], ["N", 0.0, 0.5, 0.0653], ["N", 0.1667, 0.8333, 0.0653], ["N", 0.0, 0.0, 0.0653], ["N", 0.1667, 0.3333, 0.0653], ["N", 0.3333, 0.6667, 0.0653], ["N", 0.3333, 0.1667, 0.0653], ["N", 0.5, 0.5, 0.0653], ["N", 0.6667, 0.8333, 0.0653], ["N", 0.5, 0.0, 0.0653], ["N", 0.6667, 0.3333, 0.0653], ["N", 0.8333, 0.6667, 0.0653], ["N", 0.8333, 0.1667, 0.0653], ["Ga", 0.0, 0.5, 0.1048], ["Ga", 0.1667, 0.8333, 0.1048], ["Ga", 0.0, 0.0, 0.1048], ["Ga", 0.1667, 0.3333, 0.1048], ["Ga", 0.3333, 0.6667, 0.1048], ["Ga", 0.3333, 0.1667, 0.1048], ["Ga", 0.5, 0.5, 0.1048], ["Ga", 0.6667, 0.8333, 0.1048], ["Ga", 0.5, 0.0, 0.1048], ["Ga", 0.6667, 0.3333, 0.1048], ["Ga", 0.8333, 0.6667, 0.1048], ["Ga", 0.8333, 0.1667, 0.1048], ["N", 0.1667, 0.6667, 0.1177], ["N", 0.3333, 1.0, 0.1177], ["N", 0.1667, 0.1667, 0.1177], ["N", 0.3333, 0.5, 0.1177], ["N", 0.5, 0.8333, 0.1177], ["N", 0.5, 0.3333, 0.1177], ["N", 0.6667, 0.6667, 0.1177], ["N", 0.8333, 1.0, 0.1177], ["N", 0.6667, 0.1667, 0.1177], ["N", 0.8333, 0.5, 0.1177], ["N", 0.0, 0.8333, 0.1177], ["N", 1.0, 0.3333, 0.1177], ["Ga", 0.1667, 0.6667, 0.1571], ["Ga", 0.3333, 1.0, 0.1571], ["Ga", 0.1667, 0.1667, 0.1571], ["Ga", 0.3333, 0.5, 0.1571], ["Ga", 0.5, 0.8333, 0.1571], ["Ga", 0.5, 0.3333, 0.1571], ["Ga", 0.6667, 0.6667, 0.1571], ["Ga", 0.8333, 1.0, 0.1571], ["Ga", 0.6667, 0.1667, 0.1571], ["Ga", 0.8333, 0.5, 0.1571], ["Ga", 0.0, 0.8333, 0.1571], ["Ga", 1.0, 0.3333, 0.1571], ["N", 0.0, 0.5, 0.17], ["N", 0.1667, 0.8333, 0.17], ["N", 0.0, 0.0, 0.17], ["N", 0.1667, 0.3333, 0.17], ["N", 0.3333, 0.6667, 0.17], ["N", 0.3333, 0.1667, 0.17], ["N", 0.5, 0.5, 0.17], ["N", 0.6667, 0.8333, 0.17], ["N", 0.5, 0.0, 0.17], ["N", 0.6667, 0.3333, 0.17], ["N", 0.8333, 0.6667, 0.17], ["N", 0.8333, 0.1667, 0.17], ["Ga", 0.0, 0.5, 0.2095], ["Ga", 0.1667, 0.8333, 0.2095], ["Ga", 0.0, 0.0, 0.2095], ["Ga", 0.1667, 0.3333, 0.2095], ["Ga", 0.3333, 0.6667, 0.2095], ["Ga", 0.3333, 0.1667, 0.2095], ["Ga", 0.5, 0.5, 0.2095], ["Ga", 0.6667, 0.8333, 0.2095], ["Ga", 0.5, 0.0, 0.2095], ["Ga", 0.6667, 0.3333, 0.2095], ["Ga", 0.8333, 0.6667, 0.2095], ["Ga", 0.8333, 0.1667, 0.2095], ["N", 0.1667, 0.6667, 0.2224], ["N", 0.3333, 1.0, 0.2224], ["N", 0.1667, 0.1667, 0.2224], ["N", 0.3333, 0.5, 0.2224], ["N", 0.5, 0.8333, 0.2224], ["N", 0.5, 0.3333, 0.2224], ["N", 0.6667, 0.6667, 0.2224], ["N", 0.8333, 1.0, 0.2224], ["N", 0.6667, 0.1667, 0.2224], ["N", 0.8333, 0.5, 0.2224], ["N", 0.0, 0.8333, 0.2224], ["N", 1.0, 0.3333, 0.2224], ["H", 0.3333, 1.0, 0.243], ["H", 0.1667, 0.1667, 0.243], ["H", 0.3333, 0.5, 0.243], ["H", 0.5, 0.8333, 0.243], ["H", 0.6667, 0.6667, 0.243], ["H", 0.6667, 0.1667, 0.243], ["H", 0.8333, 0.5, 0.243], ["H", 0.0, 0.8333, 0.243], ["H", 1.0, 0.3333, 0.243], ["O", 0.3069, 0.2272, 0.966], ["Ta", 0.9955, 0.338, 0.6161], ["O", 0.2833, 0.5818, 0.9656], ["O", 0.5859, 0.8146, 0.8194], ["O", 0.9357, 0.8389, 0.6668], ["O", 0.0814, 0.5313, 0.847], ["O", 0.1837, 0.8204, 0.9629], ["Ta", 0.3278, 0.9783, 0.9062], ["Ba", 0.0437, 0.7919, 0.6264], ["O", 0.6331, 0.6131, 0.6489], ["Ta", 0.7861, 0.8738, 0.8172], ["Ta", 0.4887, 0.133, 0.6275], ["Ba", 0.645, 0.9494, 0.8733], ["O", 0.857, 0.209, 0.965], ["O", 0.6522, 0.0387, 0.7115], ["O", 0.8429, 0.5727, 0.7012], ["O", 0.8264, 0.527, 0.7772], ["O", 0.3257, 0.0152, 0.647], ["O", 0.5846, 0.9371, 0.7633], ["O", 0.0038, 0.502, 0.6028], ["O", 0.4108, 0.1315, 0.9297], ["Ba", 0.2313, 0.2124, 0.6395], ["O", 0.1382, 0.8558, 0.9133], ["Ta", 0.194, 0.3711, 0.7538], ["O", 0.6289, 0.1693, 0.8859], ["O", 0.5741, 0.3998, 0.9076], ["O", 0.3397, 0.4795, 0.6478], ["Ta", 0.5611, 0.2212, 0.8574], ["Ba", 0.4162, 0.5307, 0.6988], ["O", 0.1304, 0.857, 0.8431], ["Ba", 0.4257, 0.9182, 0.6834], ["O", 0.7254, 0.3736, 0.8458], ["O", 0.7876, 0.7012, 0.8164], ["O", 0.5963, 0.9972, 0.9647], ["O", 0.0279, 0.3707, 0.9027], ["O", 0.2615, 0.0597, 0.8015], ["O", 0.4141, 0.0514, 0.73], ["Ba", 0.7847, 0.3291, 0.9242], ["Ta", 0.5916, 0.1026, 0.7417], ["Ba", 0.1706, 0.043, 0.752], ["Ba", 0.1593, 0.1194, 0.846], ["O", 0.3545, 0.163, 0.6023], ["O", 0.8412, 0.1804, 0.6017], ["O", 0.9062, 0.9229, 0.7868], ["O", 0.8161, 0.5398, 0.6492], ["O", 0.0778, 0.7691, 0.7869], ["O", 0.9511, 0.7935, 0.7442], ["O", 0.7111, 0.2901, 0.734], ["Ta", 0.6646, 0.4839, 0.6248], ["O", 0.9908, 0.2395, 0.8483], ["O", 0.5441, 0.0836, 0.8324], ["Ba", 0.7729, 0.3186, 0.6834], ["O", 0.5102, 0.4968, 0.9622], ["O", 0.5306, 0.316, 0.6458], ["O", 0.0481, 0.1885, 0.7483], ["Ba", 0.9023, 0.6479, 0.862], ["O", 0.6153, 0.3224, 0.9632], ["Ba", 0.018, 0.5713, 0.7417], ["Ta", 0.7778, 0.0121, 0.9535], ["O", 0.4992, 0.7703, 0.6543], ["O", 0.1445, 0.3229, 0.6021], ["O", 0.8783, 0.7019, 0.9616], ["O", 0.3336, 0.3377, 0.7336], ["Ta", 0.5761, 0.9856, 0.8005], ["O", 0.3689, 0.8466, 0.8051], ["O", 0.5475, 0.6291, 0.8838], ["Ta", 0.4649, 0.6364, 0.6281], ["O", 0.6851, 0.7207, 0.7002], ["O", 0.2752, 0.4209, 0.8654], ["O", 0.3399, 0.3748, 0.9172], ["O", 0.6103, 0.1106, 0.6515], ["O", 0.0065, 0.9874, 0.6067], ["Ta", 0.0174, 0.6946, 0.9421], ["O", 0.6548, 0.3255, 0.6028], ["O", 0.9773, 0.2988, 0.6517], ["O", 0.3503, 0.0751, 0.8737], ["Ba", 0.8795, 0.3393, 0.8075], ["O", 0.4999, 0.0126, 0.6014], ["Ta", 0.8517, 0.7075, 0.7764], ["O", 0.8722, 0.9335, 0.8496], ["Ba", 0.7866, 0.9179, 0.7371], ["O", 0.4609, 0.333, 0.8552], ["O", 0.6312, 0.7914, 0.6042], ["Ba", 0.7604, 0.969, 0.64], ["O", 0.316, 0.3992, 0.7843], ["Ba", 0.5371, 0.3877, 0.7691], ["Ta", 0.2156, 0.8805, 0.8106], ["O", 0.9274, 0.5916, 0.9112], ["O", 0.964, 0.0413, 0.9635], ["Ba", 0.1261, 0.3304, 0.9462], ["O", 0.2133, 0.505, 0.7265], ["O", 0.6882, 0.8202, 0.9652], ["O", 0.677, 0.6648, 0.7641], ["O", 0.4159, 0.8746, 0.9039], ["Ba", 0.4717, 0.7013, 0.9335], ["Ta", 0.7888, 0.6701, 0.6787], ["Ta", 0.4686, 0.3268, 0.943], ["O", 0.7672, 0.056, 0.8088], ["Ba", 0.3228, 0.583, 0.8136], ["O", 0.8062, 0.6255, 0.6006], ["Ta", 0.092, 0.3974, 0.8678], ["Ta", 0.452, 0.4402, 0.8851], ["O", 0.3363, 0.6458, 0.6036], ["O", 0.5121, 0.5001, 0.6036], ["O", 0.5969, 0.1524, 0.7815], ["O", 0.7732, 0.0145, 0.9173], ["O", 0.1017, 0.449, 0.7771], ["O", 0.996, 0.5291, 0.9606]]}, "definitions": "The barrier for holes is the channel's valence edge less the insulator's, and that for electrons is the insulator's conduction edge less the channel's. By our own rule, the glass's valence edge passes over one filled level for every 20 anions, which in oxides usually puts it 0.2 to 0.7 eV under the highest, and with nitrogen can put it further. Its conduction edge passes over up to as many empty levels that are spread over fewer than ten atoms.", "run_times": ["r²SCAN and HSE06 on the channel's crystal (4 atoms): 11 s on 16 vCPUs (Intel Xeon).", "melt, quench and vibrations of the glass with PET-MAD, 6 runs (99 atoms): 1,516 to 2,154 s each on 4 vCPUs (AMD EPYC).", "r²SCAN relaxation of the glass in the DFT code, 6 runs (99 atoms): 281 to 821 s each on 16 vCPUs (AMD EPYC, Intel Xeon).", "levels of the glass in the DFT code, once with HSE06 and twice with dielectric-dependent PBE0, 6 runs (99 atoms): 267 to 786 s each on 16 vCPUs (AMD EPYC, Intel Xeon).", "melt and quench of the insulator on the channel with PET-MAD, 10 runs (276 atoms): 666 to 1,344 s each on 16 vCPUs (AMD EPYC, Intel Xeon).", "r²SCAN relaxation of the stack in the DFT code, 10 runs (366 atoms): 600 to 1,036 s each on 16 vCPUs (AMD EPYC, Intel Xeon)."]}